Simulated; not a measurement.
{"formula": "YN", "space_group": "Fm-3m", "property": "a calculation that gave no result", "of": {"calculation": "a search for hops in a learned potential", "settings": {"ion": "N", "by": "interstitial"}}, "method": {"name": "a search for hops in a learned potential, for the crystal as relaxed in r²SCAN", "program": "UPET 0.3.1, and the DFT code"}, "structure": {"cell": {"a": 4.896}, "sites": [["Y", "4a", 0, 0, 0], ["N", "4b", 0.5, 0.5, 0.5]], "relaxed_in": "r²SCAN", "starting_structure": "a measured one from the Crystallography Open Database"}, "ground_state": {"method": "r²SCAN", "program": "dft", "energy_above_hull_meV_per_atom": 0, "magnetic_order": "none"}, "notes_on_the_results": {"notes": ["No barrier is given for interstitial N, since the search in the learned potential failed to reach the saddle of a hop that may decide the barrier, and a second search, in PET-OMat, gave no sound path either. So DFT had no sound path to calculate. The search ran in the learned potential PET-MAD, in a supercell of 54 atoms that repeats every 10.4 Å, with the crystal's lattice held. The interstitial and its saddles were then relaxed again in a cell of 324 atoms (18.0 Å), whose energies are given. The potential has no notion of charge. The interstitial is at (0.37, 0.50, 0.50), with 1 Y at 2.05 Å and 1 N at 1.31 Å. Energies are counted from the interstitial's lowest form. The lowest hops are one of 0.66 Å along ⟨100⟩, with its saddle at 0.69 eV; one of 3.03 Å, at 1.98 eV; another of 3.03 Å, at 2.39 eV in the smaller cell. A saddle that is given only for the smaller cell couldn't be followed into the larger. Of 19 candidate hops, 6 were followed to a saddle, and 3 of those proved to be several hops in a row. As the potential relaxes them, without DFT, the hops that it followed to a saddle cross the crystal in all three directions at 1.98 eV, which is at best an upper limit. That figure doesn't count as a value. Halfway along, and roughly relaxed by the potential in the smaller cell, one hop whose saddle wasn't reached lies at 3.80 eV. The search broke down there, so that is no result. Its band had its highest image at 2.59 eV when given up, which is no result either. The search was then repeated with PET-OMat as the potential. As the potential relaxes them, without DFT, the hops that it followed to a saddle cross the crystal in all three directions at 1.94 eV, which is at best an upper limit. That figure doesn't count as a value. Halfway along, and roughly relaxed by the potential in the smaller cell, one hop whose saddle wasn't reached lies at 0.52 eV. The search broke down there, so that is no result. Its band had its highest image at 2.07 eV when given up, which is no result either. Every barrier, place, length and energy here, but the perfect crystal's, comes from structures that the learned potential relaxed and DFT didn't. Fixed settings of the search for hops, unless a run says otherwise: BFGS relaxes the defect's forms to 0.015 eV/Å or for 150 steps, whichever comes first. A band starts with 5 to 9 images between its ends, and has springs of 1 eV/Å² and the improved tangent. FIRE moves it to 0.3 eV/Å or for 25 steps, and then, with its top image climbing and looser limits for the others, to 0.04 eV/Å or for 80 steps. A band that passes a resting place is split there. A top image that hasn't settled is then moved on its own, by BFGS. A hop is given up if its ends relax to other places, if over 0.12 eV/Å is left on its top image, or if an atom jumps over 2.2 Å between images. In a larger cell BFGS relaxes each form and saddle to 0.01 eV/Å or for 110 steps, with a saddle kept from moving along its band. Any band still running 120 minutes into the search is stopped, and so is any relaxation at 180 minutes. Within one search, any second potential only recalculates the energies, with no atom moved, and its figures aren't given here.", "The remaining notes are on the crystal's structure and ground state.", "At its size, the gap in r²SCAN is typically 20 to 40% too narrow, by our tests, and can be under half the real one."]}, "run_times": {"this_calculation": ["The learned potential PET-MAD, relaxations and nudged elastic bands for an interstitial's hops (55 atoms, at least 6 paths, minima and saddles relaxed again with 325 atoms): 34 min on 16 vCPUs (AMD EPYC).", "The learned potential PET-OMat, relaxations and nudged elastic bands for an interstitial's hops (55 atoms, at least 3 paths, minima and saddles relaxed again with 325 atoms): 16 min on 16 vCPUs (Intel Xeon).", "Together these used 13 vCPU-hours."]}}